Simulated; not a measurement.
{"formula": "BiInS2", "space_group": "P2_1/m", "property": "Bader charges", "method": {"name": "r²SCAN+rVV10, with Bader's analysis of the density", "program": "our DFT code", "known_error": "In our tests on over 100 crystals, our DFT code's and VASP's mean charges of an element differed by 0.01 e in the median, and by about 0.3 e at most, in perchlorates, where our DFT code's match a calculation with all the electrons."}, "notes": ["Sites are numbered by element in the order of the structure's list, and are given only where an element's atoms differ by 0.05 e or more.", "A Bader charge is not an oxidation state: in a salt it's usually smaller, and in an alloy it also counts how the atoms share the space.", "Our own script averages the atoms' charges, and gives any maximum of the density on a bond between two like atoms of a non-metal or metalloid to those atoms.", "The values leave out spin–orbit coupling.", "The remaining notes are on the crystal's structure and ground state.", "The ground state's two gaps alone don't show whether spin–orbit coupling has inverted the bands.", "Without spin–orbit coupling, the gap in r²SCAN+rVV10 of a compound of Pb, Bi or Po can be far wider than the real one, as it is in PbTe and Bi₂Te₃.", "With spin–orbit coupling a gap in r²SCAN+rVV10 is usually too narrow, unless the bands are inverted, so it needn't be nearer the real one than the gap without."], "caution": "The crystal's structure or ground state is in some doubt; see the notes after the results.", "values": {"mean_charges_e": {"Bi": 1.04, "In": 0.8, "S": -0.92}, "charges_of_unlike_sites_e": {"S1": -1.02, "S2": -0.83}, "mean_basin_volumes_Å3": {"Bi": 26.9, "In": 26.1, "S": 28.6}}, "structure": {"cell": {"a": 6.409, "b": 3.901, "c": 9.163, "beta": 105.32}, "sites": [["Bi", "2e", 0.0618, 0.25, 0.319], ["In", "2e", 0.4239, 0.25, 0.1584], ["S", "2e", 0.3115, 0.25, 0.8532], ["S", "2e", 0.7369, 0.25, 0.5106]], "relaxed_in": "r²SCAN+rVV10", "starting_structure": "a calculated one from the Alexandria database"}, "ground_state": {"method": "r²SCAN+rVV10", "program": "our DFT code", "energy_above_hull_meV_per_atom": 158, "magnetic_order": "none"}, "notes_on_the_results": {"notes": ["The remaining notes are on the crystal's structure and ground state.", "Another structure of this formula, one from Alexandria in space group P2_1/m too but with its atoms arranged differently, lies 129 meV per atom below the crystal."]}, "run_times": {"this_property": ["Our DFT code, r²SCAN+rVV10 single point with Bader charges (8 atoms, 168 k-points): 22 s on 4 vCPUs (AMD EPYC)."]}}